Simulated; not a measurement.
{"formula": "ThMgAsN", "space_group": "R-3m", "property": "spin–orbit splittings at the band edges", "method": {"name": "r²SCAN with spin–orbit coupling", "program": "dft", "known_error": "In our tests on 11 semiconductors with no atom heavier than tellurium, r²SCAN's split-off energies were typically 5% under the measured ones (in Carrier and Wei, arXiv:cond-mat/0403409), while its gaps are usually too narrow, and its spin splittings have had only one test against measurement (Sakano et al., arXiv:1205.3005)."}, "notes": ["The bands, and so the gap, were made self-consistent with spin–orbit coupling, with no atom moved.", "The crystal has an inversion, which with time reversal keeps every level twofold, so no band's spins are split.", "Coordinates of k are in the reciprocal axes of the conventional cell.", "The remaining notes are on the crystal's structure and ground state.", "The gap in r²SCAN is typically 20 to 30% too narrow, by our tests."], "structure": {"cell": {"a": 4.171, "c": 32.358}, "sites": [["Th", "6c", 0, 0, 0.1227], ["Mg", "6c", 0, 0, 0.3035], ["As", "6c", 0, 0, 0.3889], ["N", "6c", 0, 0, 0.1943]], "relaxed_in": "r²SCAN", "starting_structure": "a calculated one from the Alexandria database"}, "values": {"r²SCAN_gap_without_the_coupling_eV": 1.64, "r²SCAN_gap_with_the_coupling_eV": 1.54, "valence_top_at": "zone-boundary point k = (0, 0, 1.5)", "conduction_bottom_at": "Γ", "valence_spin_splitting_meV": 0, "valence_spin_splitting_coefficient_α_eV_Å": 0, "conduction_spin_splitting_meV": 0, "conduction_spin_splitting_coefficient_α_eV_Å": 0}, "ground_state": {"method": "r²SCAN", "program": "dft", "energy_above_hull_meV_per_atom": 0, "magnetic_order": "none"}, "notes_on_the_results": {"notes": ["Without the coupling, neither edge is a threefold level that lies clear of the other bands, so no split-off energy is given."]}, "run_times": {"this_property": ["r²SCAN+SOC single point with band energies (8 atoms, 64 k-points, with a search for the band edges over many further k-points): 14 s on 16 vCPUs (Intel Xeon)."]}}